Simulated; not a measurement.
{"formula": "SrMn3Cr4O12", "space_group": "Im-3", "property": "relaxed structure and formation energy", "method": {"name": "r²SCAN+U (U = 1.7 eV on Mn and 1 eV on Cr)", "program": "dft", "known_error": "On oxides and halides with a U in our tests, it missed measured formation enthalpies by 0.03 eV per atom and volumes by 1% on average. Its competing phases and elements may have used any of our builds. Put on one zero, their energies agreed within 0.13 meV per atom in nine of ten, but about one magnetic run in fifty ended in another state."}, "notes": ["A learned potential took the relaxation's first steps, and DFT finished it. No distortion of lower symmetry was looked for, except any that an order of spins or orbitals brings, so the crystal may be unstable against one.", "The hull is built from a list of measured and predicted phases of these elements, in the same method. Most of those were relaxed by a learned potential and then loosely by DFT, which in a few left the potential's cell as it was.", "The energies of the metals with a U, and of O₂, F₂ and Cl₂, each have a shift that is fitted to measured formation enthalpies.", "The states at the Fermi level are averaged over about 0.1 eV.", "The formation energy is relative to fcc Sr (ferromagnetic in r²SCAN, unlike the real metal; the moments lower that metal by about 8 meV per Sr atom), Mn's fitted energy, Cr's fitted energy and O₂'s fitted energy.", "Our list of phases has no other structure of this formula, so none was compared.", "r²SCAN+U can choose the wrong magnetic order, or give one to a crystal that really has none."], "caution": "Some of these results are doubtful; see the notes after them.", "structure": {"cell": {"a": 7.377}, "sites": [["Sr", "2a", 0, 0, 0], ["Mn", "6b", 0, 0.5, 0.5], ["Cr", "8c", 0.25, 0.25, 0.25], ["O", "24g", 0, 0.1802, 0.3115]], "relaxed_in": "r²SCAN+U (U = 1.7 eV on Mn and 1 eV on Cr)", "before_relaxation": {"source": "a calculated one from the Alexandria database", "space_group": "Im-3", "cell": {"a": 7.506}, "sites": [["Sr", "2a", 0, 0, 0], ["Mn", "6b", 0, 0.5, 0.5], ["Cr", "8c", 0.25, 0.25, 0.25], ["O", "24g", 0, 0.1794, 0.3119]]}}, "values": {"formation_energy_eV_per_atom": -2.336, "energy_above_hull_meV_per_atom": 3, "band_gap_eV": 0.0, "states_at_fermi_level_per_eV_per_atom": 0.41, "unenhanced_sommerfeld_coefficient_mJ_per_K2_per_mol_of_atoms": 0.97, "density_g_per_cm3": 5.4, "volume_Å3_per_atom": 10.04, "magnetic_order": "ferromagnetic", "kind_of_order_is_decided_in_this_method": false, "net_moment_μB_per_formula_unit": 23.0, "dimensions_of_bonding": 3, "is_polar": false, "nearest_neighbours_Å": {"Mn–O": 1.92, "Cr–O": 1.97, "Sr–O": 2.65}, "neighbours": {"Sr": "12 O at 2.65 Å [SrO₁₂ icosahedron]", "Mn": "8 O (4 at 1.92 and 4 at 2.74 Å) [MnO₄ square]", "Cr": "6 O at 1.97 Å [CrO₆ octahedron]", "O": "2 Mn at 1.92 and 2.74 Å, 2 Cr at 1.97 Å and 1 Sr at 2.65 Å"}, "shortest_distances_of_other_pairs_Å": {"Sr–Cr": 3.19, "Mn–Cr": 3.19, "Sr–Mn": 3.69, "Mn–Mn": 3.69, "Cr–Cr": 3.69}, "lowest_mixture_of_other_formulas": [{"formula": "MnCr2O4", "space_group": "Fd-3m", "share_of_atoms": 0.5, "formation_energy_eV_per_atom": -2.337, "structure_is_from": "the Materials Project"}, {"formula": "Mn3CrO6", "space_group": "Ia-3", "share_of_atoms": 0.214, "formation_energy_eV_per_atom": -2.129, "structure_is_from": "our own calculations"}, {"formula": "SrCrO4", "space_group": "P2_1/c", "share_of_atoms": 0.214, "formation_energy_eV_per_atom": -2.479, "structure_is_from": "the Materials Project"}, {"formula": "SrMnO3", "space_group": "C222_1", "share_of_atoms": 0.071, "formation_energy_eV_per_atom": -2.551, "structure_is_from": "the Materials Project"}], "energy_above_that_mixture_meV_per_atom": 3}, "notes_on_the_results": {"notes": ["Through its 12 O, Sr shares faces with 8 Cr, edges with 6 Mn, and corners with 12 Mn. Through its 8 O, Mn shares edges with 2 Sr, 4 Mn and 8 Cr, and corners with 4 Sr. Through its 6 O, Cr shares faces with 2 Sr, edges with 6 Mn, and corners with 6 Cr (Cr–O–Cr 139°).", "The relaxed crystal is itself among the listed phases, one from Alexandria.", "Occupations of the d shells' natural orbitals, out of 1 for each spin, with U = 1 eV on Cr and 1.7 eV on Mn: Mn, majority 0.99 × 3, 0.97, 0.53 and minority 0.26, 0.09 × 2, 0.05 × 2; Cr, majority 0.96 × 2, 0.89, 0.33 × 2 and minority 0.25 × 2, 0.12, 0.10 × 2.", "The electrons with a U may settle in several states, and this is the lowest that a search found in this cell.", "Its Fermi level lies about 0.2 eV below a gap of about 1.4 eV, with 1 hole between them for every 20 atoms.", "The crystal comes out as a metal with its U, which suits insulators: a U favours moments, and an order of charges or orbitals that would open a gap can be missed."]}, "run_times": {"relaxation_and_ground_state": ["The learned potential PET-OMat, first guess at the structure, which DFT may not use (20 atoms): 11 s on 4 vCPUs (AMD EPYC).", "r²SCAN+U single point, 16 runs (20 atoms, spin-polarised): from 7 s (3×3×3 k-mesh, light settings) to 30 s (4×4×4 k-mesh) on 4 vCPUs (AMD EPYC), summing to 4.2 min.", "r²SCAN+U single point, 11 runs (spin-polarised): from 6 s (20 atoms, 5×5×5 k-mesh, light settings) to 2.2 min (40 atoms, 256 k-points) on 16 vCPUs (AMD EPYC), summing to 4.9 min.", "r²SCAN+U search for the lowest filling of the orbitals, 2 runs (20 atoms, 3×3×3 k-mesh, spin-polarised, light settings): 14 to 27 s each on 4 vCPUs (AMD EPYC).", "r²SCAN+U relaxation, 3 runs (spin-polarised, 5 steps): from 15 s (20 atoms, 6×6×6 k-mesh) to 70 s (40 atoms, 96 k-points) on 16 vCPUs (AMD EPYC), summing to 1.9 min.", "r²SCAN+U single point with band energies, 2 runs (20 atoms, 8×8×8 k-mesh, spin-polarised): 19 s (bands at 90 k-points) and 19 s (bands at 14 k-points) on 16 vCPUs (AMD EPYC).", "Together these used 2.3 vCPU-hours."]}}